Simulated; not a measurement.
{"formula": "Ba2AuBi2", "space_group": "C2/m", "property": "plasma frequency and Fermi velocity", "method": {"name": "r²SCAN+rVV10", "program": "The DFT code and BoltzTraP2 26.3.1", "known_error": "In our tests on 28 metals, its plasma frequencies missed the measured ones by 13% in the median and were mostly too high, most of all in the magnets Fe and FeSn, at 1.7 and 2.6 times the measured."}, "notes": ["BoltzTraP2 interpolated the bands from 1412 irreducible k-points. The sums over the Fermi surface are at 300 K, without spin–orbit coupling. The plasma frequency is Drude's, unscreened. All electrons are taken to have one mean free path λ, which isn't calculated. Correlations that make electrons heavier are left out."], "caution": "Some of these results are doubtful; see the notes after them.", "values": {"plasma_frequency_eV": 1.3, "rms_fermi_velocity_1e5_m_per_s": 5.64, "resistivity_times_mean_free_path_1e-16_ohm_m2": 168, "lowest_plasma_frequency_eV": 0.55, "highest_plasma_frequency_eV": 1.8, "resistivity_times_mean_free_path_along_best_axis_1e-16_ohm_m2": 91.1, "resistivity_times_mean_free_path_along_worst_axis_1e-16_ohm_m2": 792}, "structure": {"cell": {"a": 12.693, "b": 4.84, "c": 12.647, "beta": 112.06}, "sites": [["Ba", "4i", 0.0715, 0, 0.3968], ["Ba", "4i", 0.3119, 0, 0.8508], ["Au", "4i", 0.422, 0, 0.1901], ["Bi", "4i", 0.0642, 0, 0.92], ["Bi", "4i", 0.3348, 0, 0.3645]], "relaxed_in": "r²SCAN+rVV10", "starting_structure": "a calculated one from the Alexandria database"}, "ground_state": {"method": "r²SCAN+rVV10", "program": "dft", "energy_above_hull_meV_per_atom": 60, "magnetic_order": "none"}, "notes_on_the_results": {"notes": ["The plasma frequency is 1.80 eV along b, 1.24 at 14° from [10−1] and 0.55 at 14° from [101], with a root mean square of 1.30. On their own k-mesh, these sums have 0.074 states per eV and atom at the Fermi level.", "The resistivity times λ is 91.1 × 10⁻¹⁶ Ω m² along b, 177 at 13° from [10−1] and 792 at 13° from [101], with a harmonic mean of 168.", "In this method it has few carriers, whose number rests on a slight overlap of the bands, so these figures are only rough."]}, "run_times": {"this_property": ["r²SCAN+rVV10 single point with band energies, 7 runs (10 atoms, 128 k-points): from 13 s (bands at 69 k-points) to 59 s (bands at 1,412 k-points) on 16 vCPUs (AMD EPYC), summing to 3.5 min.", "BoltzTraP2, band interpolation and Boltzmann transport, 4 runs (10 atoms): from 3 s (4 bands, 69 irreducible k-points) to 9 s (5 bands, 1,412 irreducible k-points) on 4 vCPUs (AMD EPYC), summing to 19 s.", "Together these used 58 vCPU-minutes."]}}